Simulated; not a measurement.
{"formula": "RuPS", "space_group": "P2_1/c", "property": "point defect", "of": {"defect": "Cl on S's site"}, "method": {"name": "HSE06 supercell at one k-point, with the atoms held where r²SCAN left them after a search in PBEsol, and corrected for its size", "program": "VASP 6.6.1, with our DFT code for the band gap and the permittivities, and pydefect 0.10.1 for the correction"}, "notes": ["Charges from +1 to −1 were calculated, in a supercell of 72 atoms whose images lie 11.0 Å apart. There, at one mean-value k-point, away from Γ, VASP relaxed ten defect structures with PBEsol, and then, with r²SCAN, the best at each charge that the defect held. A relaxation stops, often at its first step in the second functional, once it is predicted to gain under 4 meV more in the first or 8 meV in the second, and that gain is counted. One that runs out of steps may have up to 50 meV left. The size correction (after Kumagai and Oba) uses a static permittivity of 22 to 25 by axis.", "Only the nearest neighbours are listed, so longer bonds may be left out."], "caution": "The crystal's structure or ground state is in some doubt; see the notes after the results.", "structure": {"cell": {"a": 5.747, "b": 5.772, "c": 5.812, "beta": 110.7}, "sites": [["Ru", "4e", 0.226, 0.0023, 0.2073], ["P", "4e", 0.3489, 0.1216, 0.6278], ["S", "4e", 0.1646, 0.6211, 0.309]], "relaxed_in": "r²SCAN", "starting_structure": "a calculated one from the Materials Project"}, "values": {"host_band_gap_eV": 1.24, "stable_charges": [1, 0, -1], "transition_levels": [{"charges": "+1/0", "above_valence_band_eV": 0.57, "below_conduction_band_eV": 0.66}, {"charges": "0/-1", "above_valence_band_eV": 0.95, "below_conduction_band_eV": 0.29}]}, "ground_state": {"method": "r²SCAN", "program": "our DFT code", "energy_above_hull_meV_per_atom": 92, "magnetic_order": "none"}, "notes_on_the_results": {"notes": ["VASP then ran HSE06 on three of the defect's structures and on the perfect cell, with the atoms held. Those are the states that were stable in r²SCAN or might become so, and the hybrid hasn't tested any other charge. The valence-band top is the perfect cell's highest level, moved by r²SCAN's step from its k-point to the true top, and the gap of 1.2 eV is HSE06's by our DFT code.", "As the Fermi level rises through the gap, the defect's charge goes from +1 to 0, then −1. (+1/0) lies 0.57 eV above the valence-band top and 0.66 eV below the conduction-band bottom. (0/−1) lies 0.95 eV above the valence-band top and 0.29 eV below the conduction-band bottom.", "Counting from the valence-band top, the study from r²SCAN's energies, in the same gap, has (+1/0) at 0.78 eV; (0/−1) at 1.10 eV.", "At a charge of +1, it has 3 Ru at 2.33 to 2.37 Å and 1 P at 2.44 Å, where S had 1 P at 2.23 Å and 3 Ru at 2.33 Å. At a charge of 0, with one unpaired electron and 71% of the atoms' spin on two Ru, it has 3 Ru at 2.38 to 2.43 Å and 1 P at 2.40 Å, where S had 1 P at 2.23 Å and 3 Ru at 2.33 Å. At a charge of −1, it has 1 P at 2.37 Å and 3 Ru at 2.40 to 2.49 Å, where S had 1 P at 2.23 Å and 3 Ru at 2.33 Å.", "The remaining notes are on the crystal's structure and ground state.", "The crystal lies 92 meV per atom above another structure of this formula, one from our own calculations in space group P2_1/c too but with its atoms arranged differently.", "At its size, the gap in r²SCAN is typically 20 to 40% too narrow, by our tests, and can be under half the real one."], "on_the_method": {"known_error": "Twenty donors' levels were 0.13 eV from measured ones on average, but the eight deeper than 0.1 eV were 0.3 off and the worst 1.2."}}, "run_times": {"this_property": ["Our DFT code, r²SCAN single point (12 atoms, 48 k-points): 8 s on 4 vCPUs (AMD EPYC).", "Our DFT code, HSE06 single point with band energies (12 atoms, 90 k-points, bands at 5 k-points): 2.1 min on 16 vCPUs (AMD EPYC).", "Our DFT code, r²SCAN single point with band energies (12 atoms, 96 k-points, bands at 4 k-points): 9 s on 4 vCPUs (AMD EPYC).", "Our DFT code, r²SCAN DFPT Γ-point phonons, permittivity and Born charges with their ground state (12 atoms, 150 k-points, further k-points of its own for the field's response): 54 s on 16 vCPUs (AMD EPYC).", "pydefect, finite-size charge corrections, 12 runs: 2 to 3 s each on 4 vCPUs (Intel Xeon), summing to 27 s.", "Its runs, timed or not, include those on the perfect crystal, and the semilocal search for the defect's structures."]}}